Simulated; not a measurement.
{"material": "amorphous Al₅₂Nb₂₅Ta₂₃ oxide", "family": "amorphous high-κ oxides", "design": {"base": "Al", "second": "Nb", "second_percent": 25, "third": "Ta", "third_percent": 23, "fourth": null, "fourth_percent": 0, "nitrogen": 0}, "nominal_atomic_percent": {"Al": 17.45, "Nb": 8.39, "O": 66.44, "Ta": 7.72}, "method": "One cell of this glass, which learned potentials quenched from the melt and DFT then relaxed. One cell's values scatter about the glass's. Springs kept the hot anions from pairing. So fast a quench leaves more disorder than a real glass has, and the composition may really crystallise or unmix. VASP then calculated the cells in r²SCAN+rVV10 at one k-point, without spin. A cell counts as relaxed if no force is over 0.15 eV/Å. A learned potential proposes how the ions follow a strain or a field, and directions in which it slides are pinned. That can leave one cell's modulus a fifth too high. The moduli are Voigt's averages, an upper bound. Neighbours are counted within 1.32 times the cation's usual distance to its three nearest anions, and their means are over the cations. The mean bond length averages each kind of bond's median. The formation energy is from the elements' crystals and molecules, whose runs had their own cutoff and k-meshes, with no correction. The electrons' responses are plain r²SCAN's. The spectrum is of independent electrons on a finer mesh, with the empty bands raised by HSE06's shift. Tauc's line is fitted where α is 30,000 to 200,000 per cm, and no gap is given where it ends well below the cells' lowest transitions. The index is at 633 nm, from ε∞ in a finite field, with that spectrum's dispersion.", "check_against_measurements": {"summary": "Against measurements on dense films and bulk glasses of oxides and oxynitrides, this method's mean error, and its root-mean-square error in a change, were: density 1% low and 5% (45 cases); Young's modulus 18% low and 21% (29 cases); index 1% high and 3% (34 cases); dielectric constant κ 3% low and 37% (76 cases); Tauc gap 13% low and 23% (31 cases, and 1 with no value). Over amorphous materials of all sorts, they were 1% high and 2% for 50 bond lengths, and 1% high and 13% for 53 coordination numbers. No formation energy or thermal conductivity was compared.", "properties": {"density": {"bar": "met", "least_change_taken_as_resolved": "12%"}, "Young's modulus": {"bar": "missed, with an error in a change of 21% (23% among films), against a bar of 11% and 64% for predicting no change", "least_change_taken_as_resolved": "26%"}, "refractive index": {"bar": "missed, with an error in a change of 4.1% among films, against a bar of 3.5% and 19% for predicting no change", "least_change_taken_as_resolved": "7%"}, "dielectric constant κ": {"bar": "missed, with an error in a change of 37% (45% among films), against a bar of 15% and 90% for predicting no change", "least_change_taken_as_resolved": "57%"}, "Tauc gap": {"bar": "missed, with an error in a change of 23%, against a bar of 9% and 39% for predicting no change", "least_change_taken_as_resolved": "26%"}, "mean bond length": {"bar": "missed, with an error in a change of 2.7% among films, against a bar of 2% and 22% for predicting no change", "least_change_taken_as_resolved": "4%"}, "mean coordination number": {"bar": "missed, with an error in a change of 13% (15% among films), against a bar of 10% and 69% for predicting no change", "least_change_taken_as_resolved": "17%"}}}, "atoms_in_the_cell": {"Al": 18, "Nb": 8, "O": 67, "Ta": 8}, "density_g_per_cm3": 4.886, "youngs_modulus_gpa": 108.137, "mean_coordination": 4.912, "mean_bond_length_angstrom": 1.871, "formation_energy_ev_per_atom": -3.069, "static_dielectric_constant": 13.255, "refractive_index": 1.923, "tauc_gap_ev": 4.488, "bulk_modulus_gpa": 80.375, "shear_modulus_gpa": 42.381, "electronic_dielectric_constant": 3.568, "hse06_gap_between_levels_at_gamma_ev": 4.12, "failures": [], "structure_from_the_learned_potential": {"cubic_cell_side_angstrom": 10.893, "positions_angstrom": {"Al": [[9.192, 0.663, 3.919], [0.524, 5.562, 10.196], [0.95, 0.296, 3.316], [7.98, 2.858, 1.976], [2.297, 9.259, 0.846], [10.226, 5.568, 7.305], [3.806, 9.473, 3.141], [2.741, 0.513, 9.426], [5.024, 6.813, 4.762], [7.544, 4.823, 7.991], [2.559, 2.056, 6.953], [10.89, 8.924, 5.282], [2.185, 7.125, 3.607], [4.885, 0.481, 5.53], [6.324, 0.462, 3.178], [8.745, 7.865, 8.654], [3.127, 3.804, 9.528], [4.831, 7.354, 1.004]], "Nb": [[9.953, 2.151, 7.049], [4.712, 4.087, 1.625], [7.474, 9.098, 5.689], [2.031, 3.345, 3.881], [10.757, 7.721, 1.932], [7.793, 1.788, 9.722], [4.566, 6.676, 8.448], [10.562, 10.559, 10.187]], "O": [[8.031, 4.097, 4.367], [3.755, 3.399, 3.059], [0.222, 3.715, 4.53], [7.551, 8.878, 7.761], [9.119, 1.512, 5.548], [2.511, 6.927, 7.823], [9.359, 3.926, 7.341], [6.571, 10.276, 1.719], [2.696, 2.207, 8.775], [4.139, 8.995, 1.402], [2.09, 4.948, 10.216], [5.741, 1.868, 4.77], [10.469, 1.197, 2.607], [6.515, 3.785, 1.948], [1.014, 8.799, 6.679], [1.936, 1.559, 4.093], [1.281, 3.43, 2.083], [4.471, 0.12, 9.153], [9.916, 5.942, 5.586], [2.19, 8.41, 10.104], [9.134, 8.736, 1.981], [1.889, 7.608, 1.888], [0.96, 4.878, 7.039], [10.663, 10.454, 4.423], [6.229, 1.453, 10.719], [8.667, 6.234, 7.93], [7.785, 1.518, 3.045], [3.045, 0.038, 0.24], [1.32, 10.471, 8.92], [4.3, 5.872, 1.784], [7.73, 10.371, 4.288], [6.481, 7.568, 1.508], [4.511, 6.941, 10.249], [4.317, 6.404, 6.276], [6.51, 7.717, 4.97], [7.064, 0.683, 8.38], [10.756, 6.767, 0.417], [0.439, 9.557, 0.749], [2.216, 10.107, 2.714], [6.204, 9.565, 10.309], [8.749, 2.229, 0.516], [6.015, 10.348, 6.421], [4.945, 10.415, 4.036], [10.543, 4.079, 10.616], [10.218, 8.93, 8.926], [9.224, 8.587, 5.748], [3.733, 4.674, 8.085], [4.83, 8.488, 7.969], [8.775, 10.5, 10.657], [2.912, 3.436, 5.845], [2.297, 5.59, 4.511], [0.402, 1.319, 10.853], [0.662, 7.93, 3.99], [0.817, 1.875, 6.799], [6.605, 4.009, 6.673], [3.789, 7.853, 3.924], [5.408, 5.154, 4.256], [6.194, 5.906, 8.415], [4.256, 3.465, 10.854], [9.977, 6.24, 2.843], [0.127, 6.547, 8.715], [9.466, 3.723, 2.34], [8.169, 7.759, 10.278], [3.537, 0.751, 6.498], [7.512, 3.496, 9.191], [4.959, 1.127, 2.03], [9.586, 1.293, 8.706]], "Ta": [[1.219, 8.261, 8.495], [10.681, 2.797, 1.048], [2.665, 5.31, 6.528], [9.741, 4.89, 4.092], [5.915, 10.002, 8.401], [5.071, 0.093, 0.496], [7.637, 8.83, 0.787], [6.321, 3.695, 4.934]]}}, "structure_relaxed_by_dft": {"cubic_cell_side_angstrom": 10.841, "positions_angstrom": {"Al": [[9.145, 0.633, 3.872], [0.542, 5.58, 10.152], [0.949, 0.288, 3.293], [7.971, 2.86, 1.958], [2.27, 9.202, 0.83], [10.187, 5.532, 7.27], [3.774, 9.397, 3.111], [2.706, 0.542, 9.419], [5.026, 6.777, 4.723], [7.479, 4.815, 7.926], [2.536, 2.012, 6.925], [0.012, 8.85, 5.239], [2.199, 7.022, 3.537], [4.828, 0.431, 5.505], [6.269, 0.486, 3.184], [8.699, 7.821, 8.632], [3.113, 3.802, 9.48], [4.81, 7.29, 1.04]], "Nb": [[9.889, 2.122, 7.003], [4.677, 4.003, 1.633], [7.452, 9.051, 5.671], [2.014, 3.306, 3.879], [10.688, 7.719, 1.943], [7.737, 1.814, 9.685], [4.509, 6.698, 8.417], [10.48, 10.539, 10.109]], "O": [[7.986, 4.066, 4.376], [3.78, 3.344, 3.12], [0.213, 3.707, 4.499], [7.489, 8.849, 7.772], [9.064, 1.459, 5.512], [2.495, 6.875, 7.788], [9.3, 3.898, 7.282], [6.503, 10.239, 1.728], [2.651, 2.214, 8.734], [4.118, 8.952, 1.377], [2.126, 5.002, 10.152], [5.712, 1.777, 4.726], [10.437, 1.2, 2.574], [6.495, 3.767, 1.924], [1.071, 8.786, 6.604], [1.925, 1.51, 4.127], [1.335, 3.416, 2.065], [4.462, 0.186, 9.202], [9.903, 5.943, 5.558], [2.205, 8.36, 10.034], [9.096, 8.783, 2.001], [1.886, 7.556, 1.843], [0.967, 4.839, 7.006], [10.598, 10.356, 4.352], [6.227, 1.464, 10.705], [8.624, 6.206, 7.884], [7.751, 1.518, 3.018], [2.986, 0.044, 0.273], [1.323, 10.424, 8.857], [4.256, 5.792, 1.775], [7.693, 10.3, 4.256], [6.448, 7.531, 1.569], [4.571, 6.898, 10.224], [4.258, 6.427, 6.219], [6.516, 7.661, 4.942], [7.012, 0.749, 8.304], [10.691, 6.759, 0.427], [0.424, 9.523, 0.71], [2.19, 10.03, 2.696], [6.179, 9.529, 10.267], [8.751, 2.221, 0.508], [5.988, 10.274, 6.382], [4.893, 10.337, 4.009], [10.538, 4.078, 10.545], [10.161, 8.918, 8.855], [9.21, 8.56, 5.79], [3.755, 4.646, 8.042], [4.716, 8.532, 7.967], [8.709, 10.466, 10.631], [2.935, 3.382, 5.838], [2.3, 5.498, 4.452], [0.455, 1.325, 10.762], [0.681, 7.83, 3.958], [0.803, 1.849, 6.75], [6.547, 3.926, 6.642], [3.79, 7.771, 3.855], [5.396, 5.121, 4.239], [6.149, 5.954, 8.253], [4.193, 3.375, 10.815], [9.808, 6.273, 2.824], [0.115, 6.551, 8.668], [9.456, 3.722, 2.326], [8.163, 7.717, 10.272], [3.514, 0.68, 6.531], [7.477, 3.537, 9.171], [4.911, 1.168, 2.022], [9.544, 1.267, 8.674]], "Ta": [[1.224, 8.258, 8.428], [10.671, 2.787, 1.027], [2.68, 5.262, 6.493], [9.667, 4.896, 4.063], [5.886, 9.991, 8.369], [5.017, 0.096, 0.501], [7.588, 8.801, 0.813], [6.266, 3.627, 4.897]]}}, "run_times": ["melt and quench on the learned potential PET-MAD-S 1.6 (with VASP's single points, to correct its pressure), 6 runs (101 to 102 atoms): 6,308 to 7,668 s each on 4 vCPUs (AMD EPYC).", "r²SCAN+rVV10 relaxation in VASP, 6 runs (101 to 102 atoms): 296 to 1,251 s each on 16 vCPUs (AMD EPYC, Intel Xeon).", "r²SCAN response to a field in VASP, 4 runs (101 to 102 atoms): 1,608 to 3,224 s each on 16 vCPUs (AMD EPYC).", "r²SCAN+rVV10 force constants in VASP, 4 runs (101 to 102 atoms): 556 to 885 s each on 16 vCPUs (AMD EPYC).", "r²SCAN+rVV10 elastic constants in VASP, 6 runs (101 to 102 atoms): 670 to 1,829 s each on 16 vCPUs (AMD EPYC, Intel Xeon).", "HSE06 levels in VASP, 4 runs (101 to 102 atoms): 201 to 316 s each on 16 vCPUs (AMD EPYC).", "r²SCAN optical spectrum in VASP, 4 runs (101 to 102 atoms): 441 to 820 s each on 16 vCPUs (AMD EPYC, Intel Xeon)."]}